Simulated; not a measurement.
{"material": "NbZn₃ on Ga₂AsP(110)", "family": "metallic compounds on III–V and II–VI semiconductors", "design": {"semiconductor": "Ga2AsP", "face": "(110)", "contact": "NbZn3"}, "name": "NbZn₃ on Ga₂AsP(110)", "semiconductor": "Ga2AsP", "semiconductor_face": "(110)", "contact": "NbZn3", "contact_structure": "relaxed from COD 2310977", "contact_space_group": "Pm-3m", "spin": "none, so any magnetic order is left out", "terminating_element": null, "segregated_element": null, "method": "Periodic cells of alternating semiconductor and contact, each with two interfaces and its own orientation of the contact, which takes the strain. The learned potential PET-MAD chose each cell's endings and arrangement. Our DFT code then relaxed all but the semiconductor's middle in r²SCAN (PAW, 480 eV). A barrier joins r²SCAN's Fermi level to the bulk's HSE06 band edges through the electrostatic potential in that middle, with spin–orbit coupling in the valence edge. It and the interface energy are means of the cell's two interfaces. The interface energy is against the bulk semiconductor and the strained contact, whose strain energy is the learned potential's, at the chemical potentials given, and against the pure element for any added atoms. A relaxation has settled once its forces are under 0.12 eV/Å and the next step promises under 0.03 eV, or once they are under 0.35 eV/Å and two steps have gained under 0.03 eV.", "check_against_measurements": {"summary": "This method failed its comparison with measurements on such contacts. Against 47 published barriers of cleanly laid contacts on III–V crystals, nearly all pure metals and two on an antimony-covered face, it was 0.30 eV off (root mean square), and 0.19 eV too low on average. The difference between two contacts on one crystal was 0.22 eV off, which is worse than the 0.17 eV of predicting none, though the difference between two semiconductors under one metal did beat that. These compounds, the ordered alloys and interface energies are unchecked. So these values are this method's, and aren't known to be a real contact's.", "properties": {}}, "notes": ["arsenic's chemical potential is against its layers as r²SCAN relaxed them, which lie much further apart than in grey arsenic", "every interface is clean and at 0 K; the search lets the outer 3 to 4 Å of each crystal mix, which for a reactive metal can take up most or all of the contact, as that may be only 11 Å thick", "the search is short and can miss the lowest arrangement, and the barriers have no image lowering or band bending", "the k-mesh is shifted to leave out the zone's centre, so states at a band's very edge aren't sampled; a negative barrier means that the Fermi level lies in the band, and its size is rough", "VASP supplied the band edges' small steps from the k-mesh to the true extrema, and the spin–orbit shift", "Ga₂AsP is an ordered crystal, which stands for the alloy with equal parts"], "caution": "Some of these results are doubtful; see the notes after them.", "electron_barrier_eV": 0.95, "hole_barrier_eV": 0.86, "hse06_band_gap_eV": 1.81, "interface_energy_J_per_m2": 1.04, "values_are": "means over the cells", "cells_without_a_result": 0, "barrier_standard_error_eV": 0.08, "barrier_standard_error_is": "from the difference between a cell's two interfaces", "chemical_potentials_against_the_elements_eV": {"Ga": -0.32, "As": -0.64, "P": -0.64, "Nb": -0.41, "Zn": -0.14}, "cells": [{"contact_face": "(110)", "contact_strains_percent": [0.8, 0.7], "area_angstrom2": 43.7, "formula": "As13Ga28Nb10P15Zn31", "electron_barrier_eV": 0.93, "hole_barrier_eV": 0.88, "interface_energy_J_per_m2": 0.88, "rough_electron_barriers_at_the_semiconductors_upper_and_lower_faces_from_the_field_in_its_middle_eV": [1.2, 0.66], "k_mesh": [4, 4, 1], "largest_force_eV_per_angstrom": 0.114, "relaxation_settled": true, "thickest_mixed_layer_angstrom": 1.5, "contact_atoms": 41, "contact_atoms_over_3.6_angstrom_from_the_semiconductors": 24, "structure_from_the_learned_potential": {"lattice_angstrom": [[3.93, 5.561, 0.0], [-3.93, 5.561, 0.0], [-1.987, 0.355, 41.671]], "species": ["Zn", "Zn", "Nb", "Nb", "Zn", "Zn", "Zn", "Zn", "Zn", "Zn", "Nb", "Nb", "As", "P", "Ga", "Ga", "Ga", "Ga", "P", "P", "Ga", "Ga", "As", "As", "Ga", "P", "Ga", "P", "As", "Ga", "As", "Ga", "Ga", "P", "Ga", "P", "As", "Ga", "As", "Ga", "Ga", "P", "Ga", "P", "As", "Ga", "As", "Ga", "Ga", "P", "Ga", "P", "As", "As", "Ga", "Ga", "Ga", "Ga", "P", "P", "Ga", "Ga", "As", "As", "P", "P", "Zn", "Zn", "Zn", "Ga", "Ga", "Zn", "Zn", "Nb", "Zn", "Zn", "Nb", "Zn", "Zn", "Zn", "Zn", "Nb", "Nb", "Zn", "Zn", "Zn", "Zn", "Zn", "Zn", "Nb", "Nb", "Zn", "Zn", "Zn", "Zn", "Zn", "Zn"], "cartesian_positions_angstrom": [[-1.957, 3.898, -16.513], [1.972, 3.898, -16.518], [-1.961, 6.679, -16.457], [1.967, 6.681, -16.453], [0.005, 5.348, -15.134], [0.007, 2.501, -15.131], [0.006, 10.853, -15.152], [0.006, 8.08, -15.081], [2.005, 6.729, -13.758], [-1.99, 6.729, -13.76], [1.909, 3.93, -13.744], [-1.9, 3.93, -13.741], [0.004, 10.239, -12.2], [0.007, 4.366, -12.02], [-2.031, 8.134, -11.638], [2.068, 8.133, -11.635], [0.008, 5.548, -9.954], [0.008, 11.162, -9.913], [-1.944, 6.918, -9.712], [1.961, 6.916, -9.711], [1.968, 8.301, -7.788], [-1.954, 8.301, -7.787], [0.007, 9.732, -7.912], [0.007, 4.164, -7.916], [0.003, 0.034, -5.909], [-1.961, 6.931, -5.872], [0.003, 5.59, -5.913], [1.966, 6.932, -5.872], [0.0, 9.732, -3.931], [-1.965, 8.293, -3.931], [0.0, 4.171, -3.931], [1.965, 8.293, -3.931], [0.0, 0.049, -1.965], [-1.965, 6.951, -1.965], [0.0, 5.61, -1.965], [1.965, 6.951, -1.965], [0.0, 9.732, 0.0], [-1.965, 8.293, 0.0], [0.0, 4.171, 0.0], [1.965, 8.293, 0.0], [0.0, 0.049, 1.965], [-1.965, 6.951, 1.965], [0.0, 5.61, 1.965], [1.965, 6.951, 1.965], [0.0, 9.732, 3.931], [-1.965, 8.293, 3.931], [0.0, 4.171, 3.931], [1.965, 8.293, 3.931], [-0.004, 0.038, 5.909], [-1.969, 6.944, 5.885], [-0.004, 5.6, 5.906], [1.96, 6.944, 5.885], [-0.006, 9.734, 7.889], [-0.006, 4.165, 7.882], [1.956, 8.293, 7.835], [-1.967, 8.293, 7.835], [-0.01, 5.599, 9.864], [-0.01, 11.163, 9.884], [1.952, 6.934, 9.783], [-1.972, 6.934, 9.782], [1.929, 8.353, 11.653], [-1.95, 8.353, 11.652], [-0.01, 4.191, 11.882], [-0.011, 9.789, 11.907], [-1.949, 7.012, 13.662], [1.927, 7.015, 13.666], [-0.01, 11.008, 14.032], [-0.013, 5.448, 14.025], [-0.013, 2.705, 14.542], [1.646, 8.525, 15.515], [-1.673, 8.521, 15.514], [1.95, 5.584, 15.686], [-1.981, 5.588, 15.692], [-0.017, 4.199, 16.893], [-0.014, 1.457, 16.964], [-0.014, 6.99, 16.991], [-0.016, 9.819, 17.0], [1.928, 5.653, 18.352], [-1.957, 5.652, 18.355], [1.961, 8.419, 18.357], [-1.992, 8.419, 18.356], [-0.017, 1.473, 19.719], [-0.017, 7.054, 19.747], [-0.012, 4.259, 19.692], [-0.012, 9.818, 19.739], [-1.988, 8.428, 21.098], [1.956, 8.427, 21.097], [-1.982, 5.654, 21.093], [1.949, 5.653, 21.091], [-0.018, 9.819, 22.449], [-0.019, 4.264, 22.437], [-0.012, 1.479, 22.465], [-0.016, 7.042, 22.475], [-1.98, 5.654, 23.816], [1.947, 5.654, 23.811], [1.95, 8.426, 23.825], [-1.985, 8.433, 23.835]]}, "structure_relaxed_in_r2scan": {"lattice_angstrom": [[3.93, 5.561, 0.0], [-3.93, 5.561, 0.0], [-1.984, 0.396, 41.658]], "species": ["Zn", "Zn", "Nb", "Nb", "Zn", "Zn", "Zn", "Zn", "Zn", "Zn", "Nb", "Nb", "As", "P", "Ga", "Ga", "Ga", "Ga", "P", "P", "Ga", "Ga", "As", "As", "Ga", "P", "Ga", "P", "As", "Ga", "As", "Ga", "Ga", "P", "Ga", "P", "As", "Ga", "As", "Ga", "Ga", "P", "Ga", "P", "As", "Ga", "As", "Ga", "Ga", "P", "Ga", "P", "As", "As", "Ga", "Ga", "Ga", "Ga", "P", "P", "Ga", "Ga", "As", "As", "P", "P", "Zn", "Zn", "Zn", "Ga", "Ga", "Zn", "Zn", "Nb", "Zn", "Zn", "Nb", "Zn", "Zn", "Zn", "Zn", "Nb", "Nb", "Zn", "Zn", "Zn", "Zn", "Zn", "Zn", "Nb", "Nb", "Zn", "Zn", "Zn", "Zn", "Zn", "Zn"], "cartesian_positions_angstrom": [[-1.967, 3.844, -16.459], [1.973, 3.845, -16.464], [-1.969, 6.634, -16.419], [1.976, 6.634, -16.416], [0.002, 5.281, -15.156], [0.003, 2.437, -15.078], [0.004, 10.794, -15.156], [0.003, 8.007, -15.029], [1.992, 6.679, -13.695], [-1.985, 6.679, -13.697], [1.927, 3.898, -13.714], [-1.921, 3.897, -13.711], [0.003, 10.339, -12.242], [0.004, 4.756, -12.291], [-2.017, 8.155, -11.605], [2.032, 8.155, -11.603], [0.004, 5.558, -10.035], [0.005, 11.155, -9.91], [-1.952, 6.915, -9.681], [1.961, 6.913, -9.681], [1.972, 8.306, -7.78], [-1.966, 8.306, -7.779], [0.003, 9.729, -7.899], [0.003, 4.178, -7.943], [0.001, 0.035, -5.911], [-1.963, 6.941, -5.869], [0.002, 5.588, -5.928], [1.966, 6.943, -5.87], [0.0, 9.732, -3.931], [-1.965, 8.293, -3.931], [0.0, 4.171, -3.931], [1.965, 8.293, -3.931], [0.0, 0.049, -1.965], [-1.965, 6.951, -1.965], [0.0, 5.61, -1.965], [1.965, 6.951, -1.965], [0.0, 9.732, 0.0], [-1.965, 8.293, 0.0], [0.0, 4.171, 0.0], [1.965, 8.293, 0.0], [0.0, 0.049, 1.965], [-1.965, 6.951, 1.965], [0.0, 5.61, 1.965], [1.965, 6.951, 1.965], [0.0, 9.732, 3.931], [-1.965, 8.293, 3.931], [0.0, 4.171, 3.931], [1.965, 8.293, 3.931], [-0.003, 0.038, 5.909], [-1.968, 6.948, 5.879], [-0.003, 5.6, 5.906], [1.962, 6.948, 5.879], [-0.005, 9.737, 7.883], [-0.006, 4.166, 7.874], [1.956, 8.289, 7.832], [-1.967, 8.289, 7.832], [-0.008, 5.606, 9.85], [-0.008, 11.164, 9.875], [1.954, 6.938, 9.772], [-1.97, 6.938, 9.771], [1.93, 8.351, 11.648], [-1.95, 8.351, 11.648], [-0.01, 4.192, 11.848], [-0.01, 9.79, 11.878], [-1.969, 7.032, 13.658], [1.941, 7.031, 13.659], [-0.013, 11.005, 14.022], [-0.015, 5.49, 13.996], [-0.014, 2.787, 14.499], [1.634, 8.52, 15.512], [-1.663, 8.518, 15.513], [1.952, 5.604, 15.705], [-1.982, 5.608, 15.708], [-0.016, 4.198, 16.888], [-0.013, 1.461, 16.981], [-0.016, 6.983, 17.008], [-0.014, 9.821, 17.005], [1.93, 5.636, 18.37], [-1.96, 5.635, 18.372], [1.96, 8.412, 18.374], [-1.99, 8.412, 18.372], [-0.016, 1.463, 19.726], [-0.015, 7.033, 19.748], [-0.016, 4.245, 19.696], [-0.015, 9.808, 19.741], [-1.985, 8.411, 21.113], [1.953, 8.415, 21.11], [-1.982, 5.646, 21.104], [1.95, 5.644, 21.105], [-0.015, 9.814, 22.476], [-0.016, 4.255, 22.463], [-0.021, 1.473, 22.476], [-0.011, 7.036, 22.483], [-1.98, 5.648, 23.825], [1.948, 5.649, 23.82], [1.951, 8.434, 23.84], [-1.983, 8.432, 23.848]]}}, {"contact_face": "(110)", "contact_strains_percent": [0.8, 0.7], "area_angstrom2": 65.6, "formula": "As21Ga47Nb18P24Zn48", "electron_barrier_eV": 1.13, "hole_barrier_eV": 0.68, "interface_energy_J_per_m2": 1.16, "rough_electron_barriers_at_the_semiconductors_upper_and_lower_faces_from_the_field_in_its_middle_eV": [1.06, 1.2], "k_mesh": [4, 4, 1], "largest_force_eV_per_angstrom": 0.094, "relaxation_settled": true, "thickest_mixed_layer_angstrom": 2.2, "contact_atoms": 66, "contact_atoms_over_3.6_angstrom_from_the_semiconductors": 41, "structure_from_the_learned_potential": {"lattice_angstrom": [[3.93, 5.561, 0.0], [-7.861, 5.561, 0.0], [-2.372, -1.425, 45.422]], "species": ["Zn", "Nb", "Nb", "Zn", "Zn", "Nb", "Zn", "Zn", "Zn", "Zn", "Zn", "Zn", "Nb", "Ga", "Zn", "Nb", "Nb", "Zn", "P", "Ga", "P", "Ga", "P", "Ga", "Zn", "Ga", "As", "As", "Ga", "Ga", "As", "P", "Ga", "P", "P", "Ga", "Ga", "Ga", "Ga", "Ga", "As", "As", "As", "Ga", "P", "Ga", "P", "Ga", "P", "As", "Ga", "As", "Ga", "As", "Ga", "Ga", "P", "Ga", "P", "Ga", "P", "As", "Ga", "As", "Ga", "As", "Ga", "Ga", "P", "Ga", "P", "Ga", "P", "As", "Ga", "As", "Ga", "As", "Ga", "Ga", "P", "Ga", "P", "Ga", "P", "As", "As", "As", "Ga", "Ga", "Ga", "Ga", "Ga", "Ga", "P", "P", "P", "As", "As", "Ga", "Ga", "Ga", "As", "P", "Ga", "P", "Ga", "Ga", "P", "Ga", "Nb", "Nb", "Nb", "Zn", "Zn", "Zn", "Zn", "Zn", "Zn", "Zn", "Zn", "Zn", "Nb", "Nb", "Zn", "Zn", "Zn", "Nb", "Zn", "Zn", "Zn", "Zn", "Zn", "Zn", "Zn", "Zn", "Zn", "Nb", "Nb", "Nb", "Zn", "Zn", "Zn", "Zn", "Zn", "Zn", "Zn", "Zn", "Zn", "Nb", "Nb", "Nb", "Zn", "Zn", "Zn", "Zn", "Zn", "Zn"], "cartesian_positions_angstrom": [[2.127, 5.759, -18.681], [-0.464, 4.828, -18.653], [-1.823, 8.578, -18.623], [-3.109, 3.914, -18.631], [-4.421, 7.601, -18.618], [-7.059, 6.68, -18.538], [-2.463, 6.211, -17.368], [0.082, 7.169, -17.331], [-5.091, 5.305, -17.264], [-1.132, 2.528, -17.273], [1.534, 3.418, -17.258], [-3.811, 9.919, -17.196], [1.995, 5.848, -15.955], [-0.491, 4.765, -15.944], [-1.882, 8.742, -15.869], [-3.12, 3.805, -15.851], [-4.413, 7.509, -15.799], [-7.193, 6.686, -15.77], [-2.514, 6.09, -14.876], [-4.302, 9.951, -14.369], [-2.508, 1.99, -14.124], [-4.593, 5.057, -13.924], [-5.883, 7.037, -13.847], [-0.96, 7.565, -13.734], [0.84, 5.061, -13.8], [-2.017, 2.824, -11.913], [-3.917, 9.628, -11.912], [0.036, 4.135, -11.807], [-5.897, 8.202, -11.712], [-1.881, 8.339, -11.607], [-3.928, 4.336, -11.679], [1.968, 6.972, -9.942], [-3.96, 11.13, -9.944], [-5.925, 6.901, -9.768], [-1.916, 6.96, -9.723], [0.032, 5.598, -9.848], [-3.906, 5.69, -9.719], [-1.947, 2.718, -7.915], [-5.91, 8.287, -7.842], [-1.952, 8.331, -7.81], [-3.949, 9.728, -7.915], [0.006, 4.174, -7.872], [-3.901, 4.172, -7.83], [-3.918, 5.612, -5.878], [-1.961, 6.957, -5.876], [-0.007, 0.029, -5.921], [-5.898, 6.938, -5.887], [0.002, 5.605, -5.898], [1.969, 6.951, -5.923], [-3.93, 4.171, -3.931], [-1.965, 8.293, -3.931], [-3.93, 9.732, -3.931], [-5.896, 8.293, -3.931], [0.0, 4.171, -3.931], [-1.965, 2.732, -3.931], [-3.93, 5.61, -1.965], [-1.965, 6.951, -1.965], [0.0, 0.049, -1.965], [-5.896, 6.951, -1.965], [0.0, 5.61, -1.965], [1.965, 6.951, -1.965], [-3.93, 4.171, 0.0], [-1.965, 8.293, 0.0], [-3.93, 9.732, 0.0], [-5.896, 8.293, 0.0], [0.0, 4.171, 0.0], [-1.965, 2.732, 0.0], [-3.93, 5.61, 1.965], [-1.965, 6.951, 1.965], [0.0, 0.049, 1.965], [-5.896, 6.951, 1.965], [0.0, 5.61, 1.965], [1.965, 6.951, 1.965], [-3.93, 4.171, 3.931], [-1.965, 8.293, 3.931], [-3.93, 9.732, 3.931], [-5.896, 8.293, 3.931], [0.0, 4.171, 3.931], [-1.965, 2.732, 3.931], [-3.932, 5.598, 5.9], [-1.968, 6.947, 5.903], [-0.003, 0.046, 5.886], [-5.898, 6.945, 5.886], [-0.008, 5.599, 5.902], [1.958, 6.945, 5.9], [-3.926, 9.714, 7.838], [-3.937, 4.165, 7.874], [-0.016, 4.167, 7.879], [-5.907, 8.305, 7.83], [-1.976, 2.725, 7.868], [-1.962, 8.278, 7.877], [-3.937, 11.176, 9.764], [-3.935, 5.614, 9.832], [-0.021, 5.57, 9.872], [-5.906, 6.949, 9.784], [1.954, 6.915, 9.824], [-1.976, 6.947, 9.864], [-3.937, 9.772, 11.748], [-3.92, 4.124, 11.764], [-5.902, 8.309, 11.713], [-1.951, 2.682, 11.783], [-1.994, 8.295, 11.836], [-0.024, 4.189, 11.894], [-5.74, 6.758, 13.651], [-4.06, 11.134, 13.761], [-2.118, 7.046, 13.86], [-0.11, 5.658, 13.92], [-3.644, 5.002, 13.999], [1.723, 7.274, 13.988], [-5.671, 8.868, 14.672], [-4.056, 6.978, 15.771], [2.231, 5.522, 15.84], [-2.785, 3.287, 15.883], [-1.512, 8.059, 15.879], [-6.815, 6.225, 15.917], [-0.242, 4.318, 15.98], [-3.546, 9.435, 17.086], [-4.827, 4.762, 17.14], [-2.202, 5.667, 17.248], [1.771, 2.984, 17.257], [-0.835, 2.076, 17.295], [0.347, 6.684, 17.325], [-1.594, 8.07, 18.543], [-6.78, 6.168, 18.555], [-4.177, 7.109, 18.571], [2.388, 5.281, 18.609], [-2.873, 3.411, 18.647], [-0.236, 4.345, 18.645], [-4.825, 4.806, 19.938], [1.733, 2.938, 19.956], [0.395, 6.675, 19.988], [-3.533, 9.434, 19.93], [-0.885, 2.009, 19.982], [-2.212, 5.749, 19.968], [-6.793, 6.184, 21.309], [-0.244, 4.34, 21.344], [-1.557, 8.063, 21.314], [2.368, 5.258, 21.34], [-2.859, 3.423, 21.351], [-4.177, 7.123, 21.321], [-3.519, 9.442, 22.691], [-0.895, 2.012, 22.699], [-2.207, 5.747, 22.693], [1.728, 2.944, 22.7], [0.413, 6.659, 22.707], [-4.833, 4.809, 22.681], [2.376, 5.264, 24.095], [-2.86, 3.409, 24.061], [-4.174, 7.136, 24.06], [-0.251, 4.329, 24.052], [-1.556, 8.061, 24.063], [-6.788, 6.196, 24.055], [1.715, 2.957, 25.442], [0.417, 6.647, 25.432], [-4.82, 4.816, 25.401], [-0.885, 1.99, 25.434], [-2.215, 5.742, 25.408], [-3.525, 9.456, 25.439]]}, "structure_relaxed_in_r2scan": {"lattice_angstrom": [[3.93, 5.561, 0.0], [-7.861, 5.561, 0.0], [-2.357, -1.422, 45.435]], "species": ["Zn", "Nb", "Nb", "Zn", "Zn", "Nb", "Zn", "Zn", "Zn", "Zn", "Zn", "Zn", "Nb", "Ga", "Zn", "Nb", "Nb", "Zn", "P", "Ga", "P", "Ga", "P", "Ga", "Zn", "Ga", "As", "As", "Ga", "Ga", "As", "P", "Ga", "P", "P", "Ga", "Ga", "Ga", "Ga", "Ga", "As", "As", "As", "Ga", "P", "Ga", "P", "Ga", "P", "As", "Ga", "As", "Ga", "As", "Ga", "Ga", "P", "Ga", "P", "Ga", "P", "As", "Ga", "As", "Ga", "As", "Ga", "Ga", "P", "Ga", "P", "Ga", "P", "As", "Ga", "As", "Ga", "As", "Ga", "Ga", "P", "Ga", "P", "Ga", "P", "As", "As", "As", "Ga", "Ga", "Ga", "Ga", "Ga", "Ga", "P", "P", "P", "As", "As", "Ga", "Ga", "Ga", "As", "P", "Ga", "P", "Ga", "Ga", "P", "Ga", "Nb", "Nb", "Nb", "Zn", "Zn", "Zn", "Zn", "Zn", "Zn", "Zn", "Zn", "Zn", "Nb", "Nb", "Zn", "Zn", "Zn", "Nb", "Zn", "Zn", "Zn", "Zn", "Zn", "Zn", "Zn", "Zn", "Zn", "Nb", "Nb", "Nb", "Zn", "Zn", "Zn", "Zn", "Zn", "Zn", "Zn", "Zn", "Zn", "Nb", "Nb", "Nb", "Zn", "Zn", "Zn", "Zn", "Zn", "Zn"], "cartesian_positions_angstrom": [[2.108, 5.765, -18.672], [-0.489, 4.827, -18.616], [-1.837, 8.572, -18.615], [-3.128, 3.903, -18.636], [-4.424, 7.592, -18.624], [-7.069, 6.667, -18.546], [-2.481, 6.223, -17.391], [0.094, 7.181, -17.327], [-5.112, 5.288, -17.267], [-1.164, 2.511, -17.28], [1.542, 3.412, -17.288], [-3.82, 9.899, -17.189], [1.995, 5.84, -15.949], [-0.467, 4.72, -15.926], [-1.903, 8.731, -15.848], [-3.119, 3.82, -15.834], [-4.416, 7.461, -15.783], [-7.178, 6.655, -15.795], [-2.494, 6.12, -14.907], [-4.346, 10.002, -14.347], [-2.476, 1.967, -14.106], [-4.578, 5.086, -13.909], [-5.899, 7.042, -13.836], [-0.908, 7.577, -13.772], [0.818, 5.088, -13.764], [-2.013, 2.809, -11.894], [-3.902, 9.622, -11.911], [0.037, 4.122, -11.782], [-5.888, 8.208, -11.696], [-1.867, 8.315, -11.648], [-3.92, 4.336, -11.663], [1.964, 6.97, -9.922], [-3.961, 11.136, -9.945], [-5.917, 6.899, -9.763], [-1.903, 6.968, -9.734], [0.032, 5.594, -9.837], [-3.892, 5.708, -9.714], [-1.947, 2.714, -7.904], [-5.907, 8.286, -7.838], [-1.945, 8.33, -7.82], [-3.942, 9.731, -7.921], [0.008, 4.173, -7.863], [-3.896, 4.177, -7.834], [-3.916, 5.615, -5.882], [-1.958, 6.963, -5.878], [-0.005, 0.032, -5.924], [-5.894, 6.94, -5.886], [0.002, 5.61, -5.899], [1.97, 6.952, -5.913], [-3.93, 4.171, -3.931], [-1.965, 8.293, -3.931], [-3.93, 9.732, -3.931], [-5.896, 8.293, -3.931], [0.0, 4.171, -3.931], [-1.965, 2.732, -3.931], [-3.93, 5.61, -1.965], [-1.965, 6.951, -1.965], [0.0, 0.049, -1.965], [-5.896, 6.951, -1.965], [0.0, 5.61, -1.965], [1.965, 6.951, -1.965], [-3.93, 4.171, 0.0], [-1.965, 8.293, 0.0], [-3.93, 9.732, 0.0], [-5.896, 8.293, 0.0], [0.0, 4.171, 0.0], [-1.965, 2.732, 0.0], [-3.93, 5.61, 1.965], [-1.965, 6.951, 1.965], [0.0, 0.049, 1.965], [-5.896, 6.951, 1.965], [0.0, 5.61, 1.965], [1.965, 6.951, 1.965], [-3.93, 4.171, 3.931], [-1.965, 8.293, 3.931], [-3.93, 9.732, 3.931], [-5.896, 8.293, 3.931], [0.0, 4.171, 3.931], [-1.965, 2.732, 3.931], [-3.929, 5.605, 5.896], [-1.964, 6.953, 5.9], [-0.003, 0.051, 5.885], [-5.895, 6.95, 5.888], [-0.002, 5.606, 5.898], [1.963, 6.955, 5.898], [-3.923, 9.722, 7.835], [-3.927, 4.179, 7.868], [-0.003, 4.181, 7.87], [-5.902, 8.303, 7.836], [-1.966, 2.736, 7.86], [-1.954, 8.287, 7.87], [-3.932, 11.182, 9.763], [-3.912, 5.621, 9.832], [-0.005, 5.602, 9.852], [-5.893, 6.947, 9.786], [1.972, 6.939, 9.812], [-1.96, 6.97, 9.85], [-3.931, 9.761, 11.734], [-3.893, 4.149, 11.764], [-5.902, 8.3, 11.722], [-1.924, 2.709, 11.768], [-1.961, 8.314, 11.837], [0.004, 4.218, 11.854], [-5.726, 6.726, 13.651], [-4.088, 11.096, 13.746], [-2.038, 7.068, 13.846], [-0.066, 5.677, 13.902], [-3.53, 5.058, 13.995], [1.788, 7.3, 13.976], [-5.703, 8.844, 14.652], [-4.102, 6.976, 15.81], [2.202, 5.485, 15.824], [-2.841, 3.249, 15.886], [-1.564, 8.04, 15.907], [-6.808, 6.215, 15.897], [-0.288, 4.321, 15.954], [-3.564, 9.428, 17.144], [-4.849, 4.75, 17.156], [-2.232, 5.657, 17.234], [1.738, 2.967, 17.238], [-0.891, 2.04, 17.32], [0.344, 6.67, 17.328], [-1.607, 8.046, 18.547], [-6.791, 6.182, 18.547], [-4.194, 7.098, 18.58], [2.37, 5.271, 18.608], [-2.888, 3.399, 18.638], [-0.248, 4.33, 18.62], [-4.842, 4.801, 19.95], [1.726, 2.933, 19.955], [0.395, 6.662, 19.989], [-3.545, 9.438, 19.946], [-0.899, 2.011, 19.994], [-2.216, 5.732, 19.968], [-6.803, 6.197, 21.325], [-0.245, 4.329, 21.342], [-1.561, 8.058, 21.326], [2.366, 5.258, 21.343], [-2.873, 3.422, 21.355], [-4.173, 7.116, 21.329], [-3.521, 9.438, 22.692], [-0.907, 2.022, 22.703], [-2.213, 5.732, 22.701], [1.719, 2.945, 22.698], [0.409, 6.657, 22.706], [-4.843, 4.809, 22.694], [2.372, 5.263, 24.089], [-2.863, 3.407, 24.078], [-4.182, 7.133, 24.066], [-0.243, 4.332, 24.064], [-1.552, 8.047, 24.067], [-6.805, 6.201, 24.064], [1.714, 2.951, 25.445], [0.412, 6.642, 25.444], [-4.824, 4.814, 25.404], [-0.898, 2.002, 25.447], [-2.228, 5.733, 25.423], [-3.526, 9.442, 25.435]]}}, {"contact_face": "(100)", "contact_strains_percent": [0.7, -5.0], "area_angstrom2": 87.4, "formula": "As28Ga57Nb23P28Zn60", "electron_barrier_eV": 0.98, "hole_barrier_eV": 0.83, "interface_energy_J_per_m2": 1.15, "k_mesh": [4, 2, 1], "largest_force_eV_per_angstrom": 0.237, "relaxation_settled": true, "thickest_mixed_layer_angstrom": 1.9, "contact_atoms": 83, "contact_atoms_over_3.6_angstrom_from_the_semiconductors": 49, "structure_from_the_learned_potential": {"lattice_angstrom": [[7.861, 0.0, 0.0], [0.0, 11.122, 0.0], [-2.008, -4.839, 41.739]], "species": ["Zn", "Zn", "Zn", "Zn", "Zn", "Zn", "Zn", "Zn", "Zn", "Zn", "Zn", "Zn", "Zn", "Zn", "Ga", "Zn", "Nb", "Nb", "Ga", "Nb", "Nb", "Zn", "Zn", "P", "P", "P", "P", "Zn", "Zn", "Ga", "Ga", "Ga", "Ga", "As", "As", "Ga", "Ga", "As", "As", "P", "P", "P", "Ga", "Ga", "P", "Ga", "Ga", "Ga", "Ga", "Ga", "Ga", "As", "As", "As", "As", "Ga", "P", "Ga", "P", "Ga", "P", "Ga", "P", "As", "Ga", "As", "Ga", "As", "Ga", "As", "Ga", "Ga", "P", "Ga", "P", "Ga", "P", "Ga", "P", "As", "Ga", "As", "Ga", "As", "Ga", "As", "Ga", "Ga", "P", "Ga", "P", "Ga", "P", "Ga", "P", "As", "Ga", "As", "Ga", "As", "Ga", "As", "Ga", "Ga", "P", "Ga", "P", "Ga", "P", "Ga", "P", "As", "As", "As", "As", "Ga", "Ga", "Ga", "Ga", "Ga", "Ga", "P", "P", "Ga", "Ga", "P", "P", "Ga", "As", "Nb", "As", "Ga", "Ga", "Ga", "Ga", "As", "As", "Nb", "Nb", "Nb", "Nb", "Zn", "Zn", "Zn", "Zn", "Zn", "Nb", "Nb", "Zn", "Zn", "Zn", "Zn", "Zn", "Zn", "Zn", "Zn", "Zn", "Zn", "Zn", "Zn", "Nb", "Nb", "Nb", "Nb", "Nb", "Nb", "Zn", "Zn", "Zn", "Zn", "Zn", "Zn", "Zn", "Zn", "Zn", "Zn", "Zn", "Zn", "Zn", "Zn", "Zn", "Zn", "Zn", "Zn", "Nb", "Nb", "Nb", "Nb", "Nb", "Nb", "Zn", "Zn", "Zn", "Zn", "Zn", "Zn"], "cartesian_positions_angstrom": [[5.905, 4.482, -17.934], [1.976, 4.409, -17.757], [5.905, 0.851, -17.686], [5.904, 8.099, -17.678], [1.974, 0.879, -17.643], [7.853, 2.718, -17.686], [3.957, 2.718, -17.684], [0.032, 10.028, -17.617], [3.921, 10.026, -17.616], [1.976, 8.055, -17.603], [0.042, 6.197, -17.626], [3.912, 6.198, -17.629], [5.905, 10.037, -15.856], [1.975, 10.064, -15.785], [5.911, 5.869, -15.809], [1.985, 5.909, -15.669], [7.81, 0.94, -15.621], [3.994, 0.938, -15.621], [5.901, 3.106, -15.624], [4.01, 8.047, -15.566], [7.798, 8.047, -15.567], [0.696, 3.636, -15.332], [3.249, 3.63, -15.322], [1.972, 1.703, -14.185], [1.974, 7.721, -13.98], [5.904, 1.345, -13.9], [5.903, 7.549, -13.852], [3.984, 5.748, -13.896], [7.836, 5.752, -13.895], [3.975, 10.181, -13.842], [7.837, 10.18, -13.843], [1.977, 2.776, -12.012], [5.907, 2.779, -11.947], [3.943, 4.258, -11.975], [0.012, 4.258, -11.977], [1.977, 8.249, -11.621], [5.908, 8.264, -11.552], [3.939, 9.666, -11.54], [0.016, 9.667, -11.541], [1.973, 1.498, -9.928], [5.903, 1.493, -9.89], [1.973, 6.838, -9.771], [3.938, 5.51, -9.854], [0.009, 5.509, -9.854], [5.904, 6.832, -9.735], [3.934, 11.301, -9.772], [0.012, 11.301, -9.772], [1.972, 2.733, -7.874], [1.972, 8.298, -7.866], [5.902, 2.735, -7.853], [5.903, 8.303, -7.848], [3.936, 9.757, -7.873], [0.009, 9.757, -7.873], [3.936, 4.145, -7.853], [0.007, 4.145, -7.853], [7.865, 0.042, -5.887], [5.898, 6.954, -5.892], [7.866, 5.61, -5.899], [5.898, 1.379, -5.898], [3.93, 0.042, -5.887], [1.968, 6.957, -5.9], [3.931, 5.61, -5.899], [1.967, 1.383, -5.907], [7.861, 9.732, -3.931], [5.896, 8.293, -3.931], [7.861, 4.171, -3.931], [5.896, 2.732, -3.931], [3.93, 9.732, -3.931], [1.965, 8.293, -3.931], [3.93, 4.171, -3.931], [1.965, 2.732, -3.931], [7.861, 0.049, -1.965], [5.896, 6.951, -1.965], [7.861, 5.61, -1.965], [5.896, 1.39, -1.965], [3.93, 0.049, -1.965], [1.965, 6.951, -1.965], [3.93, 5.61, -1.965], [1.965, 1.39, -1.965], [7.861, 9.732, 0.0], [5.896, 8.293, 0.0], [7.861, 4.171, 0.0], [5.896, 2.732, 0.0], [3.93, 9.732, 0.0], [1.965, 8.293, 0.0], [3.93, 4.171, 0.0], [1.965, 2.732, 0.0], [7.861, 0.049, 1.965], [5.896, 6.951, 1.965], [7.861, 5.61, 1.965], [5.896, 1.39, 1.965], [3.93, 0.049, 1.965], [1.965, 6.951, 1.965], [3.93, 5.61, 1.965], [1.965, 1.39, 1.965], [7.861, 9.732, 3.931], [5.896, 8.293, 3.931], [7.861, 4.171, 3.931], [5.896, 2.732, 3.931], [3.93, 9.732, 3.931], [1.965, 8.293, 3.931], [3.93, 4.171, 3.931], [1.965, 2.732, 3.931], [7.852, 0.049, 5.887], [5.892, 6.904, 5.872], [7.864, 5.586, 5.91], [5.894, 1.418, 5.921], [3.93, 0.053, 5.894], [1.958, 6.922, 5.878], [3.918, 5.6, 5.886], [1.958, 1.404, 5.908], [0.0, 9.628, 7.799], [3.919, 9.638, 7.818], [3.918, 4.258, 7.91], [0.005, 4.267, 7.965], [1.956, 2.826, 7.822], [5.896, 2.843, 7.849], [5.888, 8.234, 7.81], [1.965, 8.207, 7.857], [7.836, 11.159, 9.629], [3.912, 11.164, 9.658], [1.938, 1.331, 9.648], [5.879, 1.34, 9.667], [3.854, 5.555, 9.999], [0.066, 5.652, 10.03], [5.831, 7.114, 9.961], [1.992, 7.052, 9.953], [3.886, 3.651, 11.842], [7.852, 10.206, 11.87], [5.928, 5.487, 11.924], [3.906, 10.435, 12.001], [2.051, 1.697, 11.954], [5.887, 1.751, 11.973], [5.926, 8.402, 12.045], [1.846, 8.273, 12.062], [0.014, 3.701, 12.135], [3.85, 5.32, 13.738], [1.875, 10.712, 13.8], [5.938, 10.694, 13.803], [2.024, 3.434, 14.002], [5.778, 3.456, 14.022], [7.827, 1.536, 14.11], [-0.0, 5.31, 14.117], [3.917, 1.467, 14.136], [7.838, 8.725, 14.214], [3.896, 8.858, 14.19], [5.777, 6.966, 14.231], [2.029, 6.998, 14.322], [5.874, 1.467, 15.982], [1.928, 1.462, 15.986], [7.828, 10.767, 16.008], [3.903, 10.765, 16.018], [7.825, 3.327, 16.052], [5.874, 8.968, 16.077], [1.933, 8.992, 16.087], [3.894, 3.317, 16.129], [7.818, 7.034, 16.165], [5.893, 5.151, 16.184], [1.885, 5.122, 16.187], [3.911, 7.067, 16.25], [1.928, 3.299, 18.09], [1.93, 10.787, 18.081], [1.923, 7.051, 18.07], [5.862, 3.308, 18.079], [5.864, 10.78, 18.076], [5.869, 7.051, 18.097], [3.896, 5.171, 18.116], [3.9, 1.474, 18.035], [3.898, 8.932, 18.086], [7.828, 5.166, 18.125], [7.824, 1.483, 18.013], [7.829, 8.925, 18.059], [3.899, 3.354, 20.093], [3.898, 10.761, 20.037], [3.893, 7.028, 20.088], [7.826, 3.344, 20.098], [7.827, 10.766, 20.027], [7.832, 7.029, 20.087], [1.932, 5.187, 20.091], [1.932, 1.509, 20.071], [1.935, 8.88, 20.051], [5.867, 5.181, 20.097], [5.865, 1.511, 20.064], [5.863, 8.885, 20.057], [1.925, 3.338, 22.106], [1.908, 10.756, 21.974], [1.924, 7.044, 22.103], [5.867, 3.334, 22.111], [5.884, 10.761, 21.975], [5.867, 7.042, 22.099], [3.897, 5.193, 22.124], [3.896, 1.502, 22.02], [3.898, 8.89, 22.027], [7.827, 5.19, 22.151], [7.829, 1.492, 22.078], [7.826, 8.889, 22.031]]}, "structure_relaxed_in_r2scan": {"lattice_angstrom": [[7.861, 0.0, 0.0], [0.0, 11.122, 0.0], [-1.999, -4.898, 41.684]], "species": ["Zn", "Zn", "Zn", "Zn", "Zn", "Zn", "Zn", "Zn", "Zn", "Zn", "Zn", "Zn", "Zn", "Zn", "Ga", "Zn", "Nb", "Nb", "Ga", "Nb", "Nb", "Zn", "Zn", "P", "P", "P", "P", "Zn", "Zn", "Ga", "Ga", "Ga", "Ga", "As", "As", "Ga", "Ga", "As", "As", "P", "P", "P", "Ga", "Ga", "P", "Ga", "Ga", "Ga", "Ga", "Ga", "Ga", "As", "As", "As", "As", "Ga", "P", "Ga", "P", "Ga", "P", "Ga", "P", "As", "Ga", "As", "Ga", "As", "Ga", "As", "Ga", "Ga", "P", "Ga", "P", "Ga", "P", "Ga", "P", "As", "Ga", "As", "Ga", "As", "Ga", "As", "Ga", "Ga", "P", "Ga", "P", "Ga", "P", "Ga", "P", "As", "Ga", "As", "Ga", "As", "Ga", "As", "Ga", "Ga", "P", "Ga", "P", "Ga", "P", "Ga", "P", "As", "As", "As", "As", "Ga", "Ga", "Ga", "Ga", "Ga", "Ga", "P", "P", "Ga", "Ga", "P", "P", "Ga", "As", "Nb", "As", "Ga", "Ga", "Ga", "Ga", "As", "As", "Nb", "Nb", "Nb", "Nb", "Zn", "Zn", "Zn", "Zn", "Zn", "Nb", "Nb", "Zn", "Zn", "Zn", "Zn", "Zn", "Zn", "Zn", "Zn", "Zn", "Zn", "Zn", "Zn", "Nb", "Nb", "Nb", "Nb", "Nb", "Nb", "Zn", "Zn", "Zn", "Zn", "Zn", "Zn", "Zn", "Zn", "Zn", "Zn", "Zn", "Zn", "Zn", "Zn", "Zn", "Zn", "Zn", "Zn", "Nb", "Nb", "Nb", "Nb", "Nb", "Nb", "Zn", "Zn", "Zn", "Zn", "Zn", "Zn"], "cartesian_positions_angstrom": [[5.9, 4.477, -17.914], [1.968, 4.407, -17.782], [5.898, 0.865, -17.697], [5.898, 8.133, -17.672], [1.969, 0.908, -17.653], [7.857, 2.725, -17.676], [3.942, 2.723, -17.673], [0.022, 10.038, -17.634], [3.917, 10.036, -17.634], [1.97, 8.079, -17.611], [0.032, 6.232, -17.643], [3.905, 6.228, -17.641], [5.899, 10.044, -15.83], [1.967, 10.066, -15.8], [5.901, 5.881, -15.804], [1.968, 5.863, -15.681], [7.826, 0.915, -15.648], [3.972, 0.912, -15.648], [5.898, 3.06, -15.618], [3.982, 8.063, -15.56], [7.816, 8.061, -15.561], [0.7, 3.571, -15.295], [3.232, 3.57, -15.292], [1.968, 1.714, -14.139], [1.966, 7.568, -13.916], [5.897, 1.33, -13.898], [5.899, 7.486, -13.852], [3.947, 5.767, -13.884], [7.85, 5.764, -13.881], [3.94, 10.212, -13.86], [7.856, 10.209, -13.863], [1.968, 2.766, -11.986], [5.897, 2.773, -11.958], [3.934, 4.252, -11.972], [0.001, 4.251, -11.969], [1.967, 8.236, -11.616], [5.898, 8.249, -11.576], [3.931, 9.664, -11.563], [0.003, 9.665, -11.564], [1.967, 1.488, -9.904], [5.897, 1.492, -9.886], [1.967, 6.842, -9.757], [3.933, 5.517, -9.864], [0.001, 5.517, -9.864], [5.897, 6.84, -9.737], [3.933, 11.293, -9.783], [0.0, 11.293, -9.783], [1.966, 2.728, -7.867], [1.966, 8.3, -7.862], [5.897, 2.733, -7.858], [5.897, 8.301, -7.851], [3.931, 9.756, -7.872], [0.002, 9.756, -7.873], [3.93, 4.148, -7.857], [0.003, 4.148, -7.856], [7.862, 0.044, -5.89], [5.896, 6.956, -5.891], [7.863, 5.612, -5.905], [5.896, 1.382, -5.897], [3.93, 0.044, -5.89], [1.966, 6.959, -5.896], [3.93, 5.612, -5.905], [1.966, 1.382, -5.9], [7.861, 9.732, -3.931], [5.896, 8.293, -3.931], [7.861, 4.171, -3.931], [5.896, 2.732, -3.931], [3.93, 9.732, -3.931], [1.965, 8.293, -3.931], [3.93, 4.171, -3.931], [1.965, 2.732, -3.931], [7.861, 0.049, -1.965], [5.896, 6.951, -1.965], [7.861, 5.61, -1.965], [5.896, 1.39, -1.965], [3.93, 0.049, -1.965], [1.965, 6.951, -1.965], [3.93, 5.61, -1.965], [1.965, 1.39, -1.965], [7.861, 9.732, 0.0], [5.896, 8.293, 0.0], [7.861, 4.171, 0.0], [5.896, 2.732, 0.0], [3.93, 9.732, 0.0], [1.965, 8.293, 0.0], [3.93, 4.171, 0.0], [1.965, 2.732, 0.0], [7.861, 0.049, 1.965], [5.896, 6.951, 1.965], [7.861, 5.61, 1.965], [5.896, 1.39, 1.965], [3.93, 0.049, 1.965], [1.965, 6.951, 1.965], [3.93, 5.61, 1.965], [1.965, 1.39, 1.965], [7.861, 9.732, 3.931], [5.896, 8.293, 3.931], [7.861, 4.171, 3.931], [5.896, 2.732, 3.931], [3.93, 9.732, 3.931], [1.965, 8.293, 3.931], [3.93, 4.171, 3.931], [1.965, 2.732, 3.931], [7.858, 0.069, 5.894], [5.895, 6.914, 5.865], [7.868, 5.595, 5.915], [5.899, 1.442, 5.932], [3.93, 0.082, 5.889], [1.963, 6.936, 5.88], [3.918, 5.607, 5.895], [1.958, 1.433, 5.916], [0.015, 9.65, 7.795], [3.931, 9.672, 7.79], [3.915, 4.287, 7.933], [0.001, 4.314, 7.988], [1.948, 2.858, 7.849], [5.899, 2.87, 7.879], [5.901, 8.263, 7.79], [1.985, 8.234, 7.861], [7.839, 11.176, 9.638], [3.916, 11.193, 9.638], [1.935, 1.35, 9.658], [5.886, 1.355, 9.689], [3.859, 5.606, 10.03], [0.021, 5.752, 10.048], [5.755, 7.17, 9.918], [1.975, 7.088, 9.958], [3.923, 3.598, 11.787], [7.855, 10.244, 11.9], [5.996, 5.477, 11.898], [3.871, 10.283, 11.916], [2.06, 1.728, 11.966], [5.856, 1.679, 12.017], [5.858, 8.379, 12.025], [1.942, 8.38, 12.015], [-0.037, 3.587, 12.181], [3.911, 5.181, 13.799], [1.907, 10.705, 13.807], [5.893, 10.652, 13.802], [2.013, 3.397, 14.032], [5.787, 3.37, 14.077], [7.829, 1.492, 14.13], [-0.021, 5.201, 14.167], [3.904, 1.441, 14.16], [7.853, 8.69, 14.152], [3.888, 8.79, 14.203], [5.793, 6.892, 14.183], [2.035, 6.864, 14.174], [5.871, 1.413, 15.996], [1.925, 1.438, 15.994], [7.836, 10.695, 15.983], [3.898, 10.706, 16.005], [7.828, 3.285, 16.076], [5.877, 8.883, 16.046], [1.936, 8.871, 16.022], [3.898, 3.268, 16.143], [7.844, 6.978, 16.106], [5.917, 5.112, 16.187], [1.881, 5.1, 16.175], [3.898, 6.995, 16.191], [1.934, 3.268, 18.065], [1.933, 10.714, 18.007], [1.929, 7.006, 18.044], [5.868, 3.268, 18.063], [5.868, 10.715, 18.026], [5.87, 7.004, 18.058], [3.902, 5.135, 18.097], [3.899, 1.422, 18.034], [3.902, 8.869, 18.041], [7.83, 5.133, 18.112], [7.831, 1.433, 18.006], [7.83, 8.859, 18.029], [3.9, 3.301, 20.054], [3.899, 10.702, 19.996], [3.9, 6.989, 20.061], [7.829, 3.291, 20.065], [7.832, 10.717, 19.985], [7.83, 6.978, 20.063], [1.935, 5.142, 20.06], [1.934, 1.449, 20.016], [1.931, 8.841, 20.009], [5.865, 5.137, 20.069], [5.869, 1.453, 20.019], [5.866, 8.84, 20.015], [1.936, 3.279, 22.058], [1.916, 10.71, 21.934], [1.932, 7.005, 22.053], [5.864, 3.277, 22.06], [5.883, 10.713, 21.93], [5.867, 7.002, 22.054], [3.899, 5.143, 22.077], [3.898, 1.447, 21.96], [3.9, 8.846, 21.966], [7.83, 5.142, 22.106], [7.831, 1.443, 22.013], [7.829, 8.843, 21.96]]}}, {"contact_face": "(100)", "contact_strains_percent": [6.9, 0.8], "area_angstrom2": 65.6, "formula": "As21Ga45Nb17P24Zn43", "electron_barrier_eV": 0.75, "hole_barrier_eV": 1.05, "interface_energy_J_per_m2": 0.98, "rough_electron_barriers_at_the_semiconductors_upper_and_lower_faces_from_the_field_in_its_middle_eV": [0.9, 0.61], "k_mesh": [6, 2, 1], "largest_force_eV_per_angstrom": 0.049, "relaxation_settled": true, "thickest_mixed_layer_angstrom": 0.4, "contact_atoms": 60, "contact_atoms_over_3.6_angstrom_from_the_semiconductors": 38, "structure_from_the_learned_potential": {"lattice_angstrom": [[0.0, 5.561, 0.0], [-11.791, 0.0, 0.0], [2.933, 2.647, 42.964]], "species": ["Zn", "Zn", "Zn", "Zn", "Zn", "Zn", "Zn", "Zn", "Zn", "Zn", "Zn", "Zn", "Nb", "Nb", "Nb", "Nb", "P", "Zn", "P", "Ga", "Ga", "P", "Ga", "Nb", "Ga", "As", "As", "Ga", "Ga", "As", "P", "P", "P", "Ga", "Ga", "Ga", "Ga", "Ga", "Ga", "As", "As", "As", "Ga", "P", "Ga", "P", "Ga", "P", "As", "Ga", "As", "Ga", "As", "Ga", "Ga", "P", "Ga", "P", "Ga", "P", "As", "Ga", "As", "Ga", "As", "Ga", "Ga", "P", "Ga", "P", "Ga", "P", "As", "Ga", "As", "Ga", "As", "Ga", "Ga", "P", "Ga", "P", "Ga", "P", "As", "As", "As", "Ga", "Ga", "Ga", "Ga", "Ga", "Ga", "P", "P", "P", "As", "Ga", "As", "Ga", "As", "Ga", "Ga", "P", "Ga", "P", "Ga", "Zn", "Zn", "P", "Nb", "Nb", "Nb", "Nb", "Zn", "Zn", "Zn", "Zn", "Zn", "Zn", "Zn", "Zn", "Zn", "Zn", "Zn", "Zn", "Zn", "Zn", "Zn", "Zn", "Nb", "Nb", "Nb", "Nb", "Zn", "Zn", "Zn", "Zn", "Zn", "Zn", "Zn", "Zn", "Zn", "Zn", "Zn", "Zn", "Nb", "Nb", "Nb", "Nb"], "cartesian_positions_angstrom": [[-4.945, 2.149, -17.828], [-10.815, 2.1, -17.831], [-7.896, 4.884, -17.765], [-10.796, 4.838, -17.771], [-7.903, 2.12, -17.771], [-2.02, 2.134, -17.75], [-4.959, 4.937, -17.754], [-2.021, 4.902, -17.72], [-0.548, 0.57, -16.039], [-6.542, 0.655, -16.019], [-9.228, 3.574, -15.942], [-3.43, 3.7, -15.924], [-9.478, 0.786, -15.82], [-6.302, 3.392, -15.791], [-0.392, 3.305, -15.792], [-3.616, 0.977, -15.758], [-1.944, 2.063, -14.215], [-1.962, 4.97, -14.186], [-10.446, 2.279, -14.122], [-7.82, 4.987, -14.121], [-4.887, 4.87, -14.044], [-5.411, 1.778, -13.975], [-10.95, 4.971, -14.019], [-7.891, 2.212, -13.832], [-1.91, 2.779, -11.92], [-3.929, 4.246, -11.837], [-7.815, 4.08, -11.807], [-9.909, 2.7, -11.746], [-5.745, 2.647, -11.704], [-11.732, 4.321, -11.755], [-1.962, 1.447, -9.899], [-9.823, 1.364, -9.807], [-5.882, 1.328, -9.788], [-3.896, 5.622, -9.823], [-7.864, 5.584, -9.793], [-0.016, 5.66, -9.76], [-1.965, 2.732, -7.875], [-5.878, 2.725, -7.845], [-9.824, 2.732, -7.844], [-3.915, 4.167, -7.876], [-7.852, 4.144, -7.85], [-0.004, 4.163, -7.856], [-7.858, 0.051, -5.885], [-9.828, 1.383, -5.897], [-3.923, 0.039, -5.893], [-5.888, 1.383, -5.894], [-0.004, 0.042, -5.884], [-1.964, 1.388, -5.913], [-7.861, 4.171, -3.931], [-9.826, 2.732, -3.931], [-3.93, 4.171, -3.931], [-5.896, 2.732, -3.931], [0.0, 4.171, -3.931], [-1.965, 2.732, -3.931], [-7.861, 0.049, -1.965], [-9.826, 1.39, -1.965], [-3.93, 0.049, -1.965], [-5.896, 1.39, -1.965], [0.0, 0.049, -1.965], [-1.965, 1.39, -1.965], [-7.861, 4.171, 0.0], [-9.826, 2.732, 0.0], [-3.93, 4.171, 0.0], [-5.896, 2.732, 0.0], [0.0, 4.171, 0.0], [-1.965, 2.732, 0.0], [-7.861, 0.049, 1.965], [-9.826, 1.39, 1.965], [-3.93, 0.049, 1.965], [-5.896, 1.39, 1.965], [0.0, 0.049, 1.965], [-1.965, 1.39, 1.965], [-7.861, 4.171, 3.931], [-9.826, 2.732, 3.931], [-3.93, 4.171, 3.931], [-5.896, 2.732, 3.931], [0.0, 4.171, 3.931], [-1.965, 2.732, 3.931], [-7.867, 0.042, 5.894], [-9.832, 1.385, 5.901], [-3.933, 0.04, 5.893], [-5.899, 1.381, 5.89], [-0.003, 0.042, 5.886], [-1.969, 1.383, 5.905], [-11.799, 4.162, 7.854], [-3.935, 4.162, 7.866], [-7.865, 4.157, 7.866], [-1.976, 2.74, 7.859], [-5.903, 2.722, 7.846], [-9.824, 2.727, 7.865], [-0.031, 5.663, 9.754], [-3.916, 5.618, 9.806], [-7.874, 5.558, 9.851], [-5.899, 1.324, 9.783], [-9.833, 1.354, 9.831], [-1.986, 1.436, 9.864], [-0.018, 4.259, 11.713], [-5.768, 2.663, 11.685], [-7.848, 4.022, 11.784], [-9.926, 2.704, 11.761], [-3.941, 4.262, 11.829], [-1.979, 2.726, 11.895], [-11.068, 4.948, 13.933], [-5.45, 1.81, 13.944], [-5.031, 4.89, 14.001], [-10.533, 1.938, 13.997], [-7.835, 4.78, 14.097], [-2.023, 4.885, 14.125], [-7.898, 1.889, 14.167], [-2.003, 2.004, 14.199], [-0.353, 3.196, 15.712], [-3.635, 0.862, 15.758], [-9.52, 0.528, 15.823], [-6.287, 3.338, 15.846], [-3.457, 3.602, 15.857], [-9.258, 3.344, 15.884], [-0.599, 0.449, 16.054], [-6.529, 0.556, 16.1], [-2.043, 4.762, 17.707], [-7.944, 1.979, 17.738], [-2.015, 2.025, 17.713], [-4.92, 4.806, 17.776], [-7.94, 4.72, 17.764], [-10.836, 1.952, 17.783], [-10.842, 4.677, 17.776], [-4.935, 2.048, 17.818], [-9.385, 3.347, 19.627], [-6.44, 0.599, 19.596], [-3.471, 3.4, 19.608], [-0.542, 0.586, 19.57], [-9.379, 0.562, 19.617], [-6.455, 3.385, 19.614], [-3.454, 0.617, 19.606], [-0.558, 3.371, 19.601], [-10.863, 1.979, 21.468], [-7.916, 4.761, 21.492], [-4.953, 1.991, 21.455], [-2.001, 4.778, 21.484], [-7.92, 1.974, 21.482], [-4.95, 4.773, 21.461], [-1.999, 1.99, 21.482], [-10.868, 4.758, 21.478], [-9.388, 3.366, 23.371], [-6.428, 0.583, 23.324], [-3.486, 3.384, 23.346], [-0.538, 0.603, 23.357], [-9.408, 0.596, 23.357], [-6.415, 3.356, 23.327], [-3.498, 0.612, 23.336], [-0.527, 3.373, 23.351]]}, "structure_relaxed_in_r2scan": {"lattice_angstrom": [[0.0, 5.561, 0.0], [-11.791, 0.0, 0.0], [2.933, 2.649, 43.043]], "species": ["Zn", "Zn", "Zn", "Zn", "Zn", "Zn", "Zn", "Zn", "Zn", "Zn", "Zn", "Zn", "Nb", "Nb", "Nb", "Nb", "P", "Zn", "P", "Ga", "Ga", "P", "Ga", "Nb", "Ga", "As", "As", "Ga", "Ga", "As", "P", "P", "P", "Ga", "Ga", "Ga", "Ga", "Ga", "Ga", "As", "As", "As", "Ga", "P", "Ga", "P", "Ga", "P", "As", "Ga", "As", "Ga", "As", "Ga", "Ga", "P", "Ga", "P", "Ga", "P", "As", "Ga", "As", "Ga", "As", "Ga", "Ga", "P", "Ga", "P", "Ga", "P", "As", "Ga", "As", "Ga", "As", "Ga", "Ga", "P", "Ga", "P", "Ga", "P", "As", "As", "As", "Ga", "Ga", "Ga", "Ga", "Ga", "Ga", "P", "P", "P", "As", "Ga", "As", "Ga", "As", "Ga", "Ga", "P", "Ga", "P", "Ga", "Zn", "Zn", "P", "Nb", "Nb", "Nb", "Nb", "Zn", "Zn", "Zn", "Zn", "Zn", "Zn", "Zn", "Zn", "Zn", "Zn", "Zn", "Zn", "Zn", "Zn", "Zn", "Zn", "Nb", "Nb", "Nb", "Nb", "Zn", "Zn", "Zn", "Zn", "Zn", "Zn", "Zn", "Zn", "Zn", "Zn", "Zn", "Zn", "Nb", "Nb", "Nb", "Nb"], "cartesian_positions_angstrom": [[-4.965, 2.166, -17.823], [-10.827, 2.116, -17.819], [-7.923, 4.891, -17.786], [-10.776, 4.834, -17.776], [-7.924, 2.138, -17.804], [-2.032, 2.148, -17.757], [-4.979, 4.937, -17.763], [-2.035, 4.905, -17.74], [-0.539, 0.607, -16.138], [-6.56, 0.697, -16.058], [-9.25, 3.601, -15.893], [-3.424, 3.692, -15.968], [-9.44, 0.787, -15.799], [-6.361, 3.432, -15.778], [-0.38, 3.326, -15.753], [-3.69, 0.965, -15.747], [-1.928, 2.001, -14.218], [-1.938, 5.029, -14.281], [-10.432, 2.29, -14.108], [-7.793, 5.034, -14.05], [-4.867, 4.833, -14.041], [-5.42, 1.807, -14.032], [-11.04, 5.095, -13.999], [-7.889, 2.207, -13.79], [-1.903, 2.763, -11.957], [-3.906, 4.238, -11.838], [-7.798, 4.082, -11.779], [-9.896, 2.688, -11.723], [-5.731, 2.644, -11.707], [-11.708, 4.29, -11.748], [-1.953, 1.455, -9.895], [-9.823, 1.352, -9.784], [-5.891, 1.324, -9.784], [-3.891, 5.631, -9.84], [-7.871, 5.578, -9.788], [-0.021, 5.647, -9.772], [-1.964, 2.727, -7.879], [-5.876, 2.723, -7.852], [-9.828, 2.729, -7.841], [-3.913, 4.172, -7.884], [-7.853, 4.141, -7.842], [-0.007, 4.167, -7.848], [-7.856, 0.051, -5.891], [-9.828, 1.383, -5.889], [-3.923, 0.037, -5.901], [-5.886, 1.385, -5.892], [-0.004, 0.043, -5.887], [-1.965, 1.388, -5.908], [-7.861, 4.171, -3.931], [-9.826, 2.732, -3.931], [-3.93, 4.171, -3.931], [-5.896, 2.732, -3.931], [0.0, 4.171, -3.931], [-1.965, 2.732, -3.931], [-7.861, 0.049, -1.965], [-9.826, 1.39, -1.965], [-3.93, 0.049, -1.965], [-5.896, 1.39, -1.965], [0.0, 0.049, -1.965], [-1.965, 1.39, -1.965], [-7.861, 4.171, 0.0], [-9.826, 2.732, 0.0], [-3.93, 4.171, 0.0], [-5.896, 2.732, 0.0], [0.0, 4.171, 0.0], [-1.965, 2.732, 0.0], [-7.861, 0.049, 1.965], [-9.826, 1.39, 1.965], [-3.93, 0.049, 1.965], [-5.896, 1.39, 1.965], [0.0, 0.049, 1.965], [-1.965, 1.39, 1.965], [-7.861, 4.171, 3.931], [-9.826, 2.732, 3.931], [-3.93, 4.171, 3.931], [-5.896, 2.732, 3.931], [0.0, 4.171, 3.931], [-1.965, 2.732, 3.931], [-7.855, 0.046, 5.896], [-9.821, 1.385, 5.892], [-3.922, 0.038, 5.902], [-5.884, 1.381, 5.883], [0.008, 0.042, 5.89], [-1.958, 1.38, 5.895], [-11.782, 4.156, 7.839], [-3.912, 4.16, 7.866], [-7.844, 4.145, 7.842], [-1.954, 2.732, 7.856], [-5.88, 2.717, 7.846], [-9.807, 2.717, 7.868], [-0.007, 5.639, 9.76], [-3.885, 5.63, 9.81], [-7.835, 5.53, 9.834], [-5.874, 1.323, 9.774], [-9.794, 1.314, 9.801], [-1.949, 1.436, 9.849], [0.06, 4.197, 11.67], [-5.704, 2.659, 11.69], [-7.806, 3.988, 11.744], [-9.882, 2.652, 11.734], [-3.887, 4.285, 11.829], [-1.941, 2.73, 11.892], [-11.126, 5.03, 13.887], [-5.47, 1.794, 13.927], [-5.029, 4.889, 13.979], [-10.586, 1.913, 13.945], [-7.838, 4.798, 14.041], [-2.007, 4.967, 14.177], [-7.906, 1.885, 14.164], [-1.989, 1.941, 14.158], [-0.41, 3.229, 15.678], [-3.691, 0.892, 15.758], [-9.479, 0.531, 15.817], [-6.335, 3.369, 15.817], [-3.448, 3.622, 15.843], [-9.302, 3.359, 15.872], [-0.572, 0.49, 16.087], [-6.529, 0.581, 16.153], [-2.057, 4.784, 17.703], [-7.968, 2.005, 17.738], [-2.047, 2.052, 17.718], [-4.935, 4.805, 17.764], [-7.97, 4.73, 17.774], [-10.848, 1.983, 17.754], [-10.847, 4.699, 17.756], [-4.971, 2.07, 17.811], [-9.411, 3.371, 19.66], [-6.458, 0.616, 19.629], [-3.486, 3.406, 19.639], [-0.55, 0.605, 19.598], [-9.402, 0.597, 19.63], [-6.472, 3.398, 19.639], [-3.472, 0.623, 19.605], [-0.569, 3.388, 19.597], [-10.887, 1.988, 21.512], [-7.944, 4.776, 21.528], [-4.959, 2.008, 21.487], [-2.01, 4.787, 21.511], [-7.946, 2.001, 21.527], [-4.954, 4.785, 21.495], [-2.007, 1.996, 21.512], [-10.893, 4.775, 21.516], [-9.405, 3.386, 23.425], [-6.447, 0.603, 23.355], [-3.49, 3.393, 23.383], [-0.55, 0.608, 23.399], [-9.408, 0.605, 23.418], [-6.432, 3.384, 23.373], [-3.516, 0.617, 23.386], [-0.549, 3.388, 23.423]]}}], "notes_on_the_results": {"notes": ["the chemical potentials given are in the middle of the range that the two crystals allow; the search could add or remove atoms at those, as if from a reservoir, and the interface energy includes what that gained; had the two crystals been their only source, with pure elements left over, the same cells would give about 1.4 J/m², or less if those elements reacted in turn", "in 3 of its 4 cells the two crystals have mixed, so the interface isn't abrupt: the barrier there is that of the mixed layer found, and not of the contact's own crystal and face, and the interface energy includes the heat of that reaction, as far as this thin cell and short search let it go"]}, "run_times": ["structure search with the learned potential PET-MAD, 4 runs (97 to 196 atoms): 498 to 1,379 s each on 16 vCPUs (AMD EPYC).", "r²SCAN relaxation in our DFT code, 4 runs (97 to 196 atoms): 93 to 533 s each on 16 vCPUs (AMD EPYC, Intel Xeon).", "r²SCAN single point in our DFT code (97 atoms): 353 s on 16 vCPUs (Intel Xeon).", "r²SCAN single point in our DFT code, 2 runs (158 to 196 atoms): 105 to 309 s each on 60 vCPUs (AMD EPYC).", "r²SCAN single point in our DFT code (150 atoms): 178 s on 16 vCPUs (Intel Xeon)."]}